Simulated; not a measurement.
{"title": "SiH₃* + H* → SiH₂* + H₂(g), at two bonded surface atoms (Si–SiH₃ and C–H) on otherwise H-covered 4H-SiC(11-20)", "sort": "elimination from an adsorbed fragment", "process": "epitaxy on 4H-SiC from the vapour, or its doping, pretreatment or contamination", "equation": "SiH₃* + H* → SiH₂* + H₂(g)", "surface": "H-covered 4H-SiC(11-20): the unreconstructed a-plane. Each dangling bond bears H, except at the reacting site. The site is two bonded surface atoms (Si and C), of which the first bears SiH₃ and the second H. In the equation, * marks a group on the surface.", "series": [{"series": "elimination from an adsorbed fragment, as the face changes (reaction: SiH₃* + H* → SiH₂* + H₂(g); crystal: 4H-SiC; cover of the other sites: H)", "what_changes": "the face", "here": "(11-20), at two bonded surface atoms (Si–SiH₃ and C–H)"}, {"series": "elimination from an adsorbed fragment, as the reaction changes (crystal: 4H-SiC; face: (11-20); cover of the other sites: H; site: two bonded surface atoms)", "what_changes": "the reaction", "here": "SiH₃* + H* → SiH₂* + H₂(g), at two bonded surface atoms (Si–SiH₃ and C–H)"}], "method": {"slab": "The slab has 5 atomic layers, and was built at the bulk's r²SCAN+rVV10 lattice constants. Its lowest layer is held, as is the underside's ending of H. The top's reconstruction and cover were chosen, and weren't tested against others. For this record DFT relaxed all but the 32 held atoms of the slab's 115 (Si₄₁C₄₀H₃₄), in a periodic cell of 10.65 by 10.07 Å at 90° (1.07 nm²) that is 22.5 Å high. Any DFT that went into making the slab beforehand, as for its lattice constants, was done in our DFT code, another plane-wave PAW code.", "dft": "Plane-wave PAW DFT in VASP 6.6.1, with a cutoff of 500 eV, a 2×2 mesh of k-points shifted from Γ by 0.5 and 0.5 of a step, Gaussian smearing of 0.02 eV and a dipole correction. Each gas is one molecule in a box, at the same cutoff. The PAW datasets are VASP's C_GW_new, H_GW and Si, whose projectors are applied in real space on slabs. Structures were converged on r²SCAN+rVV10's own forces, to 0.03 eV/Å unless a doubt says otherwise, by our optimiser, in which a learned potential only chooses the next point. Each energy is then a single point from a fresh start, with its total moment held at a whole number. Where a closed shell on a slab had orbitals that polarise easily, or a narrow gap, a start with opposed moments was tried too, and a triplet if that won, if the gap was narrow or, in r²SCAN+rVV10, if one atom had filled and empty levels close together. A molecule with a small gap was tried at other total moments. Other methods began from r²SCAN+rVV10's moments, and on a slab kept an open shell's total. The lowest state is given, and that search can miss a lower one. The values in HSE06-D3(BJ), rev-vdW-DF2 and RPBE are such single points on r²SCAN+rVV10's structures, and not those methods' own minima or saddles. RPBE has no dispersion term, so can put a state that dispersion binds, as it does a large adsorbed molecule, far too high. Short launches in RPBE start each run, seed its spins, and print the charges of r²SCAN+rVV10's orbitals, which they then hold still. Their energies and forces, of which VASP can warn, aren't used.", "search": "Paths were searched with the potential PET-MAD (PET-MAD-S 1.6, learned from r²SCAN without spin), with D3(BJ) added. From 6 choices of reacting atoms it relaxed 95 poses with the bonds half made, tried to climb from 2 of them to saddles, and drove the bonds from 10 other starts, and found 8 paths, repeats included. The choices were of these sorts: the group's H leaves with the other site's H; the group's H leaves with the other site's H, and its Si atom bonds to that site. One of the lowest paths was then tried in DFT. Each saddle has a negative curvature in DFT, and was followed down on both sides. A lower path, or another reaction altogether, may exist.", "zero_point_terms": "They are harmonic, from the vibrations of 10 atoms at and around the reacting bonds, with all the others held. Each is for r²SCAN+rVV10's own states, and needn't suit a method whose value is between others. DFT's are from central differences of 0.03 Å, which soften the turning of an X–H, so that a free H₂'s or HF's reads up to about 200i cm⁻¹. "}, "known_errors": ["This sort of step hasn't been checked against measurements. Where 17 of our saddles' energies from the gas were set against experiments, mostly for small molecules on silicon and metals, r²SCAN+rVV10 was off by 0.38 eV on average (70% of their mean size), and too low in 16. On the same structures the error was 0.30 eV (55%) in rev-vdW-DF2, 0.28 eV (51%) in RPBE. These checks, and any counts of repeated searches, are from calculations in our DFT code, another code. On our DFT code's structures for 81 cases, VASP's barriers and energies differed from that code's by a mean 0.016 eV in r²SCAN+rVV10 (1.4% of their mean size), by 0.009 eV or less in HSE06-D3(BJ) and RPBE (under 1%), and by 0.031 eV in rev-vdW-DF2 (3%). In the 38 quickest of 64 cases that were repeated whole, r²SCAN+rVV10's values differed by a median 0.013 eV (1%). But three of those searches ended with another path or site, and had values up to fourfold, or 1.5 eV, apart.", "In 94 random steps of this kind, a second search with two to four times the tries found a path more than 0.1 eV lower, or one with no barrier, in 6, where barriers averaged 1.0 eV. Six slower ones hadn't ended, and neither search can find a mechanism that wasn't among its routes.", "In our DFT code, a finer k-mesh moved barriers and reaction energies by under 0.01 eV on average (under 1%), and by 0.17 eV at most.", "Energies are electronic ones, extrapolated to no smearing, with no zero-point, thermal or entropy terms and no spin–orbit coupling. They hold for this slab and coverage, and the slab's size wasn't varied for this case."], "doubts": ["Some of these results are doubtful; see the notes after them."], "reacting_bonds": {"site_and_mechanism": "the group's H leaves with the other site's H", "bonds_to_form": ["H115–H111"], "bonds_to_break": ["Si112–H115", "C8–H111"]}, "outcome": "One saddle was found on the path.", "values": [{"quantity": "barrier", "definition": "The energy of the saddle less that of the surface before the step.", "eV": {"r²SCAN+rVV10": 3.65, "HSE06-D3(BJ)": 3.78, "rev-vdW-DF2": 3.55, "RPBE": 3.57}, "agreement": "The slab's 3 methods with dispersion span 0.23 eV, or 6% of r²SCAN+rVV10's value.", "zero_point_term_to_add_eV": {"r²SCAN+rVV10": -0.23}}, {"quantity": "reverse barrier", "definition": "The energy of the saddle less that of the path's end.", "eV": {"r²SCAN+rVV10": 0.2, "HSE06-D3(BJ)": 0.19, "rev-vdW-DF2": 0.1, "RPBE": 0.3}, "agreement": "The slab's 3 methods with dispersion span 0.10 eV, or 50% of r²SCAN+rVV10's value.", "zero_point_term_to_add_eV": {"r²SCAN+rVV10": 0.04}}, {"quantity": "reaction energy", "definition": "The energy of the products apart less that of the surface before the step. It's negative where the step releases energy. The surface after was relaxed from this path's end, and may not be in its lowest form.", "eV": {"r²SCAN+rVV10": 3.46, "HSE06-D3(BJ)": 3.63, "rev-vdW-DF2": 3.44, "RPBE": 3.2}, "agreement": "The slab's 3 methods with dispersion agree on the sign, and span 0.19 eV, or 5% of r²SCAN+rVV10's value. RPBE, without dispersion, has the same sign as r²SCAN+rVV10.", "zero_point_term_to_add_eV": {"r²SCAN+rVV10": -0.3}}, {"quantity": "reaction energy to the lowest product found", "definition": "The same equation's energy, to the lowest product of a separate search over sites and conformers, which a learned potential proposed and DFT relaxed. No path to that product was calculated. This case's series take this value. Its route or site, before it relaxed: the group's H leaves with the other site's H. In it C8 is bonded to Si6, Si26, Si9 and Si112; Si112 is bonded to H115, H114, C8 and Si9.", "eV": {"r²SCAN+rVV10": 2.2, "HSE06-D3(BJ)": 2.26, "rev-vdW-DF2": 2.08, "RPBE": 1.94}, "agreement": "The slab's 3 methods with dispersion agree on the sign, and span 0.18 eV, or 8% of r²SCAN+rVV10's value. RPBE, without dispersion, has the same sign as r²SCAN+rVV10."}, {"quantity": "reaction energy before anything leaves", "definition": "The energy of the path's end less that of the surface before the step.", "eV": {"r²SCAN+rVV10": 3.45, "HSE06-D3(BJ)": 3.59, "rev-vdW-DF2": 3.45, "RPBE": 3.27}, "agreement": "The slab's 3 methods with dispersion agree on the sign, and span 0.14 eV, or 4% of r²SCAN+rVV10's value. RPBE, without dispersion, has the same sign as r²SCAN+rVV10.", "zero_point_term_to_add_eV": {"r²SCAN+rVV10": -0.27}}, {"quantity": "desorption energy of what leaves", "definition": "The energy of the products apart less that of the path's end. It includes the surface's relaxation afterwards, and no barrier to it was searched for.", "eV": {"r²SCAN+rVV10": 0.01, "HSE06-D3(BJ)": 0.04, "rev-vdW-DF2": -0.02, "RPBE": -0.08}, "agreement": "The slab's 3 methods with dispersion lie on both sides of zero, and span 0.06 eV.", "zero_point_term_to_add_eV": {"r²SCAN+rVV10": -0.02}}], "rate_constants": {"about": "log₁₀ of rates in s⁻¹ over one saddle at one site, by harmonic transition-state theory. Each takes its method's energies, and r²SCAN+rVV10's quantum vibrations of the atoms that the zero-point terms cover, with those under 50 cm⁻¹ raised to that. The spread is that of the methods with dispersion. It isn't the whole error, since tunnelling, other paths, anharmonic motion and the other atoms' entropy are left out. None is given where a barrier is too low for the theory, or from a molecule that the method binds by under 3kT. They haven't been checked against measurements, and aren't rates of growth or etching.", "tables": [{"of": "From the surface before the step over the saddle.", "rates": [{"celsius": 1100, "log10_per_second": {"r²SCAN+rVV10": 2.1, "HSE06-D3(BJ)": 1.6, "rev-vdW-DF2": 2.4, "RPBE": 2.4}, "spread_in_decades": 0.8}, {"celsius": 1350, "log10_per_second": {"r²SCAN+rVV10": 4.1, "HSE06-D3(BJ)": 3.7, "rev-vdW-DF2": 4.4, "RPBE": 4.4}, "spread_in_decades": 0.7}, {"celsius": 1600, "log10_per_second": {"r²SCAN+rVV10": 5.6, "HSE06-D3(BJ)": 5.3, "rev-vdW-DF2": 5.9, "RPBE": 5.8}, "spread_in_decades": 0.6}]}]}, "notes": ["HSE06-D3(BJ)'s exact exchange is on VASP's coarser grid (PRECFOCK = Fast). "], "states": {"about": "All of these are r²SCAN+rVV10's, unless a key names another method. An atom's number is its place in the cell, and a bonded neighbour is any atom within about 1.3 times the sum of the covalent radii, which at a saddle can be a mere contact. Energies count from the surface before the step, with any arriving gas far away. An imaginary wavenumber is from DFT's curvature along a direction that the optimiser's model gave, so its size is roughly a lower limit. Stiff vibrations are the harmonic ones above 1300 cm⁻¹, of the atoms around the reacting bonds alone. An atom's moment is that within its Voronoi cell. A slab's gap and edges are those of the whole thin slab at its k-points, surface states and underside included, so they aren't the material's own. Those points omit Γ, so they can overstate even the slab's gap, and serve only to compare states. Where a molecule has no bound empty level, its LUMO is a state of its box. The dipole is the whole cell's, and is positive where its positive end is on top. Bader's charges are from VASP's smooth valence density, in basins that critic2 found, and in tests lay up to 0.23 e from those of our DFT code (about 6% of Si's, and 10% of H's). ", "in_order": [{"state": "the surface before the step", "is": "a minimum", "energy_eV": 0.0, "lengths_Å": {"H115–H111": 4.56, "Si112–H115": 1.49, "C8–H111": 1.1}, "stiff_vibrations_per_cm": [2145, 2178, 2199, 2207, 3016], "bonded_neighbours_Å": {"C8": "H111 1.10, Si6 1.86, Si26 1.87, Si9 1.87", "H111": "C8 1.10", "Si112": "H113 1.49, H115 1.49, H114 1.49, Si9 2.36", "H115": "Si112 1.49"}, "bader_charges_e": {"C8": -2.07, "H111": 0.0, "Si112": 1.77, "H115": -0.64}, "gap_eV": {"r²SCAN+rVV10": 3.92, "HSE06-D3(BJ)": 4.52}, "band_edges_from_the_vacuum_eV": {"r²SCAN+rVV10": {"highest_filled": -5.72, "lowest_empty": -1.8}, "HSE06-D3(BJ)": {"highest_filled": -6.11, "lowest_empty": -1.59}}, "dipole_e_Å": -0.08}, {"state": "the path's start", "is": "a minimum", "energy_eV": 0.0, "lengths_Å": {"H115–H111": 2.8, "Si112–H115": 1.49, "C8–H111": 1.1}}, {"state": "the saddle", "is": "a saddle", "energy_eV": 3.65, "lengths_Å": {"H115–H111": 0.78, "Si112–H115": 2.39, "C8–H111": 2.07}, "angles_deg": {"Si112–H115–H111": 121, "C8–H111–H115": 132}, "imaginary_wavenumber_per_cm": 510, "stiff_vibrations_per_cm": [2135, 2172, 2196, 3492], "bonded_neighbours_Å": {"C8": "Si6 1.84, Si26 1.84, Si9 1.84", "H111": "H115 0.78", "Si112": "H114 1.49, H113 1.49, Si9 2.36", "H115": "H111 0.78"}, "bader_charges_e": {"C8": -2.21, "H111": 0.01, "Si112": 1.11, "H115": -0.05}, "moments_muB": {"cell": 0.0, "C8": -0.61, "Si112": 0.48}, "gap_eV": {"r²SCAN+rVV10": 1.37, "HSE06-D3(BJ)": 1.83}, "dipole_e_Å": -0.08}, {"state": "the path's end", "is": "a minimum", "energy_eV": 3.45, "lengths_Å": {"H115–H111": 0.75, "Si112–H115": 3.88, "C8–H111": 4.23}, "stiff_vibrations_per_cm": [2157, 2178, 2206, 4343], "bonded_neighbours_Å": {"C8": "Si6 1.84, Si9 1.84, Si26 1.84", "H111": "H115 0.75", "Si112": "H114 1.49, H113 1.49, Si9 2.33", "H115": "H111 0.75"}, "bader_charges_e": {"C8": -2.19, "H111": -0.03, "Si112": 1.0, "H115": 0.02}, "moments_muB": {"cell": 0.0, "C8": -0.73, "Si112": 0.65}, "gap_eV": {"r²SCAN+rVV10": 1.48, "HSE06-D3(BJ)": 2.02}, "dipole_e_Å": -0.09}, {"state": "the surface after the step", "is": "a minimum", "stiff_vibrations_per_cm": [2170, 2180, 2208], "bonded_neighbours_Å": {"C8": "Si9 1.83, Si6 1.84, Si26 1.84", "Si112": "H114 1.49, H113 1.49, Si9 2.34"}, "bader_charges_e": {"C8": -2.21, "Si112": 1.03}, "moments_muB": {"cell": 0.0, "C8": -0.68, "Si112": 0.57}, "gap_eV": {"r²SCAN+rVV10": 1.43, "HSE06-D3(BJ)": 1.94}, "band_edges_from_the_vacuum_eV": {"r²SCAN+rVV10": {"highest_filled": -5.27, "lowest_empty": -3.83}, "HSE06-D3(BJ)": {"highest_filled": -5.51, "lowest_empty": -3.57}}, "dipole_e_Å": -0.09}, {"state": "the leaving gas", "is": "a molecule of H₂", "lengths_Å": {"H115–H111": 0.74}, "stiff_vibrations_per_cm": [4381], "bonded_neighbours_Å": {"H111": "H115 0.74", "H115": "H111 0.74"}, "bader_charges_e": {"H111": -0.02, "H115": 0.02}, "homo_lumo_gap_eV": {"r²SCAN+rVV10": 10.86, "HSE06-D3(BJ)": 11.46}}]}, "structures": {"about": "Positions in Å of the reacting groups and the atoms that hold them, with the vacuum along +z. The slab is periodic in its plane, so two bonded atoms may be printed a cell apart. The minima and saddles are r²SCAN+rVV10's.", "the path's start": "Si6 6.22 2.53 13.33; C8 6.20 4.39 13.30; Si9 4.45 5.05 13.37; Si26 7.11 5.04 11.80; H111 6.73 4.73 14.21; Si112 3.75 4.63 15.59; H113 2.73 5.62 16.03; H114 3.24 3.28 15.96; H115 4.99 4.87 16.39", "the saddle": "Si6 6.22 2.53 13.33; C8 6.14 4.36 13.19; Si9 4.45 5.07 13.38; Si26 7.12 5.05 11.80; H111 6.54 4.60 15.21; Si112 3.69 4.63 15.58; H113 2.83 5.71 16.14; H114 3.16 3.32 16.03; H115 6.07 4.64 15.84", "the path's end": "Si6 6.23 2.52 13.34; C8 6.13 4.35 13.18; Si9 4.45 5.06 13.38; Si26 7.13 5.05 11.80; H111 7.86 2.70 16.67; Si112 3.83 4.64 15.58; H113 2.90 5.63 16.19; H114 3.56 3.28 16.12; H115 7.22 3.07 16.63"}, "notes_on_the_results": {"doubts": ["On this path the group's Si atom doesn't bond to the site that has lost its H. So the path's reaction energy, and any reverse barrier, are those of a form that lies well above the lowest product."]}, "run_times": ["relaxations with the learned potential PET-MAD and D3(BJ) (115 atoms): 36 s on 8 vCPUs (AMD EPYC).", "search for the step's paths with the learned potential PET-MAD and D3(BJ) (115 atoms): 1,327 s on 16 vCPUs (Intel Xeon).", "r²SCAN+rVV10 relaxation in VASP, with the learned potential PET-MAD choosing the steps, 3 runs (113 to 115 atoms): 592 to 1,818 s each on 32 vCPUs (AMD EPYC, Intel Xeon).", "r²SCAN+rVV10 single point in VASP, after a rough start in RPBE, 7 runs (113 to 115 atoms): 244 to 1,807 s each on 32 vCPUs (AMD EPYC, Intel Xeon).", "r²SCAN+rVV10 search for saddles and their ends in VASP, with the learned potential PET-MAD choosing the steps (115 atoms): 86,999 s on 32 vCPUs (AMD EPYC).", "r²SCAN+rVV10 relaxation of a molecule in VASP, with the learned potential PET-MAD choosing the steps (2 atoms): 58 s on 8 vCPUs (AMD EPYC).", "r²SCAN+rVV10 single point of a molecule in VASP, after a rough start in RPBE (2 atoms): 99 s on 8 vCPUs (AMD EPYC).", "rev-vdW-DF2 single point of a molecule in VASP, after a rough start in RPBE (2 atoms): 21 s on 8 vCPUs (AMD EPYC).", "RPBE single point of a molecule in VASP, after a rough start in RPBE (2 atoms): 18 s on 8 vCPUs (AMD EPYC).", "HSE06-D3(BJ) single point of a molecule in VASP, after a rough start in RPBE (2 atoms): 26 s on 8 vCPUs (AMD EPYC).", "rev-vdW-DF2 single point in VASP, after a rough start in RPBE, 2 runs (113 to 115 atoms): 179 to 190 s each on 16 vCPUs (AMD EPYC, Intel Xeon).", "RPBE single point in VASP, after a rough start in RPBE, 2 runs (113 to 115 atoms): 129 to 146 s each on 16 vCPUs (Intel Xeon).", "HSE06-D3(BJ) single point in VASP, after a rough start in RPBE, 5 runs (113 to 115 atoms): 657 to 5,044 s each on 32 vCPUs (AMD EPYC, Intel Xeon).", "rev-vdW-DF2 single point in VASP, after a rough start in RPBE, 3 runs (113 to 115 atoms): 207 to 393 s each on 32 vCPUs (AMD EPYC, Intel Xeon).", "RPBE single point in VASP, after a rough start in RPBE, 3 runs (113 to 115 atoms): 214 to 276 s each on 32 vCPUs (AMD EPYC, Intel Xeon).", "r²SCAN+rVV10 force constants by finite differences in VASP, 4 runs (113 to 115 atoms): 5,047 to 7,078 s each on 32 vCPUs (AMD EPYC, Intel Xeon).", "r²SCAN+rVV10 force constants by finite differences in VASP (2 atoms): 147 s on 8 vCPUs (AMD EPYC).", "search for the lowest product with the learned potential PET-MAD and D3(BJ) (115 atoms): 164 s on 16 vCPUs (Intel Xeon)."]}